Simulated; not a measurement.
{"fragment": "SiCl3N(C(CH3)(NCH3))(CH3)", "formula": "SiC4H9N2Cl3", "face": "MnP-type RhSi(011)", "about": "Part of a network of reactions for the thermal atomic layer deposition of RhSi on itself. The slab was cut from the crystal at rev-vdW-DF2's lattice (a = 5.570, b = 3.107, c = 6.393 Å), and is 7.0 Å thick, with its lowest 50% of atoms held and Si outermost. In rev-vdW-DF2 it had the lowest surface energy of 38 endings of 9 low-index faces that aren't polar, each in its smallest cell, at chemical potentials midway between those of the film's equilibria with its two neighbouring solids. In rev-vdW-DF2's tests of this slab with Cl, CO and an adatom, a finer k-mesh than the energies' moved an energy of adsorption by up to 0.02 eV (1.2%), and more held layers by 0.05 eV (3.8%), where the percentages are of those energies' mean size. The film is taken to be this form of the crystal, though it may grow in another, or be amorphous.", "method": "Plane-wave PAW DFT. rev-vdW-DF2 made the structures and vibrations, from starts that learned potentials proposed, and r²SCAN+rVV10, optB88-vdW and RPBE are single points on those structures. optB88-vdW is close kin to rev-vdW-DF2, so their agreement shows little, and RPBE has no dispersion, so it binds large fragments too weakly. A star marks what is adsorbed. Each fragment is alone in its cell on a clean face, where a film that grows is crowded and rough. Energies are electronic, with no zero-point energy unless they say so. The slab is Rh48Si48, with its lowest 48 atoms held, in a cell of 1.58 nm² by 25 Å, with a dipole correction. Its k-mesh is 2×2 shifted for structures and 2×2 shifted for energies, which are extrapolated from a Gaussian smearing of 0.2 eV. Each energy had a search for lower electronic states. rev-vdW-DF2's also tested for a magnet, and the other methods have spin only where it found one. Free molecules and solids were relaxed in rev-vdW-DF2 too, in cells and meshes of their own, and each method has one cutoff for them and the slab. Atoms count as bonded within 1.22 times the sum of their covalent radii plus 0.1 Å, and hollows of different stacking aren't told apart. Wavenumbers are with the slab held still, so by the reduced mass the stretch of a bond to one of its atoms is too low, by up to about half where that atom is much the lighter.", "search": "The learned potential PET-MAD relaxed 112 starts, which were made by bringing the free molecule down onto the face, so a form that lies behind a barrier isn't among them. It then tried 96 changes to the lowest. Another learned potential relaxed 144 more starts. DFT relaxed 4 of the proposed structures.", "known_errors": ["Against 9 binding energies of H, O and small molecules on Ru, Rh and Ir, derived from measurements, the mean absolute error was 0.33 eV (29% of the mean size) in rev-vdW-DF2, 0.49 (43%) in r²SCAN+rVV10, 0.33 (29%) in optB88-vdW and 0.29 (25%) in RPBE. In rev-vdW-DF2, all of them were too strong. RPBE's error is mostly that of NH₃ and two alkanes, which it binds too weakly or not at all. In rev-vdW-DF2, 7 differences between them of over 0.2 eV (0.61 on average) were 25% off, and 100% had the right sign. So rev-vdW-DF2 missed our pass mark (0.2 eV and 25%, with differences under 50% off and 85% right in sign). Trends between faces are barely tested. No measured case had a halogen, a precursor or a large ligand, or was on Mo or a compound.", "A random 75 early fragments were searched again, about three times as hard and from another seed. In rev-vdW-DF2 that found a state over 0.1 eV lower (3% of a mean formation energy) in 6 of them, by at most 0.8 eV. The larger ones among them had had about 50 to 65 starts on PET-MAD, where later ones have 112."], "adsorption_energy_eV": {"reaction": "SiCl3N(C(CH3)(NCH3))(CH3)(g) → SiCl3N(C(CH3)(NCH3))(CH3)*", "rev-vdW-DF2": -1.29, "r²SCAN+rVV10": -1.54, "optB88-vdW": -1.45, "RPBE": 0.26, "range": "1.80 eV, 159% of their mean size (0.25 eV without RPBE)", "signs": "differ, but only by RPBE's"}, "formation_energy_eV": {"reaction": "4 CH4(g) + 2 NH3(g) + SiH4(g) + 3 HCl(g) → SiCl3N(C(CH3)(NCH3))(CH3)* + 10 H2(g)", "rev-vdW-DF2": 0.17, "r²SCAN+rVV10": 0.39, "optB88-vdW": -0.14, "RPBE": 3.2, "range": "3.34 eV, 343% of their mean size (0.53 eV without RPBE)", "signs": "differ"}, "desorption": {"about": "Whole, by detailed balance with an ideal gas, assuming that every collision sticks with no barrier, on 15 sites a nm². It may react sooner. The adsorbate's atoms vibrate harmonically on a rigid slab, with imaginary modes and those under 50 cm⁻¹ raised to that, which understates the entropy of what is loosely bound.", "°C": [200, 300, 400], "rev-vdW-DF2_zero_point_change_on_adsorbing_eV": 0.05, "free_energy_of_adsorption_at_10_Pa_eV": {"rev-vdW-DF2": [0.27, 0.58, 0.89], "r²SCAN+rVV10": [0.02, 0.33, 0.64], "optB88-vdW": [0.11, 0.42, 0.73]}, "log10_rate_constant_per_s": {"rev-vdW-DF2": [6.6, 8.8, 10.4], "r²SCAN+rVV10": [3.9, 6.6, 8.5], "optB88-vdW": [4.9, 7.4, 9.1], "range": [2.7, 2.2, 1.9]}, "unbound_at_this_structure_or_too_weakly_bound_for_a_rate_in": ["RPBE"]}, "in_rev-vdW-DF2": {"bonded": "N to 1 Si", "bonds_to_the_slab_Å": {"N5–Si(s)": [1.94]}, "own_bonds_Å": {"C1–N5": 1.48, "N5–C6": 1.32, "C6–C7": 1.5, "C6–N11": 1.37, "N11–C12": 1.49, "N11–Si16": 1.76, "Si16–Cl17": 2.03, "Si16–Cl18": 2.05, "Si16–Cl19": 2.04}, "bader_charge_e": -0.11, "bader_charges_e": {"C1": 0.28, "N5": -1.33, "C6": 1.02, "C7": 0.02, "N11": -1.46, "C12": 0.27, "Si16": 2.92, "Cl17": -0.73, "Cl18": -0.73, "Cl19": -0.73}, "work_function_eV": {"clean": 4.84, "with_it": 3.77}, "largest_move_of_a_slab_atom_Å": 0.2, "wavenumbers_cm-1": "13 28 34 45 55 79 100 109 141 157 176 181 197 209 220 228 242 270 316 343 381 409 486 518 578 586 605 689 868 958 1003 1034 1049 1086 1091 1125 1178 1337 1353 1381 1400 1408 1417 1421 1437 1442 1445 1522 2909 2930 2950 2971 3000 3004 3007 3032 3074", "poses_and_their_eV_above_it_on_the_structures_mesh": [["N to 1 Si", 0.0], ["N to 1 Si", 0.02]], "structure_Å": "C1 0.00 0.00 2.31; H2 0.62 0.57 1.60; H3 0.29 0.28 3.33; H4 0.19 -1.07 2.14; N5 -1.41 0.36 2.06; C6 -2.30 -0.01 2.97; C7 -1.94 -1.07 3.97; H8 -1.08 -0.73 4.57; H9 -1.64 -1.99 3.46; H10 -2.75 -1.29 4.67; N11 -3.54 0.57 3.03; C12 -3.71 1.97 2.57; H13 -2.72 2.43 2.45; H14 -4.27 2.53 3.34; H15 -4.25 2.02 1.61; Si16 -4.96 -0.18 3.73; Cl17 -6.60 0.70 2.92; Cl18 -4.97 0.15 5.75; Cl19 -5.03 -2.18 3.38; Si(s) -1.76 0.74 0.19"}, "run_times": ["a search for a fragment's poses with the learned potential PET-MAD (115 atoms): 1,068 s on 16 vCPUs (AMD EPYC).", "relaxations with a learned potential, and not DFT (115 atoms): 42 s on one shared H100.", "rev-vdW-DF2 relaxation of a slab, 5 runs (96 to 115 atoms): 34 to 523 s each on 16 vCPUs (AMD EPYC, Intel Xeon).", "rev-vdW-DF2 single point on a slab, with a search for lower electronic states, 3 runs (96 to 115 atoms): 30 to 591 s each on 16 vCPUs (AMD EPYC, Intel Xeon).", "r²SCAN+rVV10 single point on a slab, with a search for lower electronic states, 2 runs (96 to 115 atoms): 138 to 179 s each on 16 vCPUs (AMD EPYC).", "optB88-vdW single point on a slab, with a search for lower electronic states, 2 runs (96 to 115 atoms): 26 to 175 s each on 16 vCPUs (AMD EPYC, Intel Xeon).", "RPBE single point on a slab, with a search for lower electronic states, 2 runs (96 to 115 atoms): 19 to 54 s each on 16 vCPUs (AMD EPYC, Intel Xeon).", "rev-vdW-DF2 force constants of an adsorbate by finite differences in the DFT code, 4 runs (115 atoms): 773 to 1,298 s each on 16 vCPUs (AMD EPYC, Intel Xeon)."]}